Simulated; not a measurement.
{"formula": "La6WO12", "space_group": "R-3", "property": "shifts of the vibrations at Γ with pressure", "method": {"name": "harmonic modes at Γ, from force constants by perturbation theory in r²SCAN, in cells with 2% less and more volume, with the shape and atoms relaxed", "program": "The DFT code, with our own scripts for the modes and their slopes", "known_error": "In our tests on 14 insulators without moments, half of 62 measured slopes, all under 10 cm⁻¹ per GPa, were met within 0.4, and nine in ten within 1.1."}, "notes": ["A Grüneisen parameter is −d ln ν/d ln V, and a slope is that times the frequency over the bulk modulus, both at zero pressure and 0 K.", "In our tests, two codes' Grüneisen parameters differed by up to 0.15 for lines above 170 cm⁻¹, and mostly by up to 0.4 for those from 90 to 150, and none under 90 was compared. For a line near 90 cm⁻¹ that pressure softens fast, they were −5.9 and −4.4.", "Polar modes are taken at their transverse frequencies.", "The values leave out spin–orbit coupling.", "The remaining notes are on the crystal's structure and ground state.", "In a wide-gap oxide of Ti, V, Nb, Ta, Mo or W, the gap in r²SCAN is typically 0 to 15% below the measured edge of absorption, by our tests."], "values": {"highest_mode_slope_cm-1_per_GPa": 4.8, "highest_mode_gruneisen_parameter": 0.84, "least_gruneisen_parameter_of_modes_from_50_cm-1": 0.62, "modes": [{"frequency_cm-1": 85, "symmetry": "Eg", "allowed_in": "Raman", "gruneisen_parameter": 1.7, "slope_cm-1_per_GPa": 1.1, "kinetic_energy_and_motion": "La 95%"}, {"frequency_cm-1": 96, "symmetry": "Au", "allowed_in": "infrared", "gruneisen_parameter": 2.3, "slope_cm-1_per_GPa": 1.6, "kinetic_energy_and_motion": "La 92%"}, {"frequency_cm-1": 107, "symmetry": "Eu", "allowed_in": "infrared", "gruneisen_parameter": 2.3, "slope_cm-1_per_GPa": 1.9, "kinetic_energy_and_motion": "La 83%"}, {"frequency_cm-1": 108, "symmetry": "Ag", "allowed_in": "Raman", "gruneisen_parameter": 2.4, "slope_cm-1_per_GPa": 1.9, "kinetic_energy_and_motion": "La 98%"}, {"frequency_cm-1": 122, "symmetry": "Eu", "allowed_in": "infrared", "gruneisen_parameter": 3.6, "slope_cm-1_per_GPa": 3.4, "kinetic_energy_and_motion": "O 37%, La 33%, W 31%; shifts WO₆ groups"}, {"frequency_cm-1": 124, "symmetry": "Eg", "allowed_in": "Raman", "gruneisen_parameter": 2.2, "slope_cm-1_per_GPa": 2.1, "kinetic_energy_and_motion": "La 97%"}, {"frequency_cm-1": 127, "symmetry": "Ag", "allowed_in": "Raman", "gruneisen_parameter": 1.0, "slope_cm-1_per_GPa": 1.0, "kinetic_energy_and_motion": "La 98%"}, {"frequency_cm-1": 131, "symmetry": "Au", "allowed_in": "infrared", "gruneisen_parameter": 2.8, "slope_cm-1_per_GPa": 2.7, "kinetic_energy_and_motion": "W 57%, La 29%; shifts WO₆ groups"}, {"frequency_cm-1": 166, "symmetry": "Ag", "allowed_in": "Raman", "gruneisen_parameter": 2.5, "slope_cm-1_per_GPa": 3.1, "kinetic_energy_and_motion": "La 73%, O 27%"}, {"frequency_cm-1": 167, "symmetry": "Eu", "allowed_in": "infrared", "gruneisen_parameter": 1.5, "slope_cm-1_per_GPa": 1.9, "kinetic_energy_and_motion": "La 88%"}, {"frequency_cm-1": 177, "symmetry": "Eg", "allowed_in": "Raman", "gruneisen_parameter": 2.79, "slope_cm-1_per_GPa": 3.7, "kinetic_energy_and_motion": "O 83%, La 17%; turns WO₆ groups"}, {"frequency_cm-1": 190, "symmetry": "Au", "allowed_in": "infrared", "gruneisen_parameter": 0.89, "slope_cm-1_per_GPa": 1.3, "kinetic_energy_and_motion": "La 95%"}, {"frequency_cm-1": 208, "symmetry": "Ag", "allowed_in": "Raman", "gruneisen_parameter": 1.14, "slope_cm-1_per_GPa": 1.8, "kinetic_energy_and_motion": "O 73%, La 27%; turns WO₆ groups"}, {"frequency_cm-1": 217, "symmetry": "Eg", "allowed_in": "Raman", "gruneisen_parameter": 1.31, "slope_cm-1_per_GPa": 2.1, "kinetic_energy_and_motion": "La 76%, O 24%"}, {"frequency_cm-1": 218, "symmetry": "Eu", "allowed_in": "infrared", "gruneisen_parameter": 1.84, "slope_cm-1_per_GPa": 3.0, "kinetic_energy_and_motion": "O 92%; bends WO₆ groups"}, {"frequency_cm-1": 253, "symmetry": "Au", "allowed_in": "infrared", "gruneisen_parameter": 1.82, "slope_cm-1_per_GPa": 3.5, "kinetic_energy_and_motion": "O 89%; stretches La–O"}, {"frequency_cm-1": 277, "symmetry": "Eu", "allowed_in": "infrared", "gruneisen_parameter": 1.69, "slope_cm-1_per_GPa": 3.5, "kinetic_energy_and_motion": "O 80%; stretches La–O"}, {"frequency_cm-1": 284, "symmetry": "Au", "allowed_in": "infrared", "gruneisen_parameter": 1.22, "slope_cm-1_per_GPa": 2.6, "kinetic_energy_and_motion": "O 94%; bends WO₆ groups"}, {"frequency_cm-1": 285, "symmetry": "Eg", "allowed_in": "Raman", "gruneisen_parameter": 1.5, "slope_cm-1_per_GPa": 3.2, "kinetic_energy_and_motion": "O 95%; stretches La–O"}, {"frequency_cm-1": 288, "symmetry": "Ag", "allowed_in": "Raman", "gruneisen_parameter": 1.27, "slope_cm-1_per_GPa": 2.8, "kinetic_energy_and_motion": "O 99%; stretches La–O"}, {"frequency_cm-1": 304, "symmetry": "Eu", "allowed_in": "infrared", "gruneisen_parameter": 1.51, "slope_cm-1_per_GPa": 3.5, "kinetic_energy_and_motion": "O 82%; stretches La–O"}, {"frequency_cm-1": 310, "symmetry": "Eg", "allowed_in": "Raman", "gruneisen_parameter": 1.68, "slope_cm-1_per_GPa": 4.0, "kinetic_energy_and_motion": "O 93%; stretches La–O"}, {"frequency_cm-1": 326, "symmetry": "Au", "allowed_in": "infrared", "gruneisen_parameter": 1.25, "slope_cm-1_per_GPa": 3.1, "kinetic_energy_and_motion": "O 88%; stretches La–O"}, {"frequency_cm-1": 338, "symmetry": "Eu", "allowed_in": "infrared", "gruneisen_parameter": 1.04, "slope_cm-1_per_GPa": 2.7, "kinetic_energy_and_motion": "O 85%; stretches La–O"}, {"frequency_cm-1": 365, "symmetry": "Au", "allowed_in": "infrared", "gruneisen_parameter": 1.64, "slope_cm-1_per_GPa": 4.5, "kinetic_energy_and_motion": "O 96%; stretches La–O"}, {"frequency_cm-1": 365, "symmetry": "Ag", "allowed_in": "Raman", "gruneisen_parameter": 1.76, "slope_cm-1_per_GPa": 4.9, "kinetic_energy_and_motion": "O 98%; stretches La–O"}, {"frequency_cm-1": 395, "symmetry": "Ag", "allowed_in": "Raman", "gruneisen_parameter": 0.76, "slope_cm-1_per_GPa": 2.3, "kinetic_energy_and_motion": "O 100%; bends WO₆ groups"}, {"frequency_cm-1": 396, "symmetry": "Au", "allowed_in": "infrared", "gruneisen_parameter": 1.48, "slope_cm-1_per_GPa": 4.5, "kinetic_energy_and_motion": "O 100%; stretches La–O"}, {"frequency_cm-1": 409, "symmetry": "Eg", "allowed_in": "Raman", "gruneisen_parameter": 0.62, "slope_cm-1_per_GPa": 1.9, "kinetic_energy_and_motion": "O 99%; bends WO₆ groups"}, {"frequency_cm-1": 439, "symmetry": "Ag", "allowed_in": "Raman", "gruneisen_parameter": 1.28, "slope_cm-1_per_GPa": 4.3, "kinetic_energy_and_motion": "O 99%; stretches La–O"}, {"frequency_cm-1": 480, "symmetry": "Eu", "allowed_in": "infrared", "gruneisen_parameter": 1.28, "slope_cm-1_per_GPa": 4.7, "kinetic_energy_and_motion": "O 98%; stretches La–O"}, {"frequency_cm-1": 502, "symmetry": "Eg", "allowed_in": "Raman", "gruneisen_parameter": 1.35, "slope_cm-1_per_GPa": 5.2, "kinetic_energy_and_motion": "O 100%; stretches La–O"}, {"frequency_cm-1": 514, "symmetry": "Au", "allowed_in": "infrared", "gruneisen_parameter": 1.0, "slope_cm-1_per_GPa": 3.9, "kinetic_energy_and_motion": "O 97%; stretches La–O"}, {"frequency_cm-1": 531, "symmetry": "Eu", "allowed_in": "infrared", "gruneisen_parameter": 1.16, "slope_cm-1_per_GPa": 4.7, "kinetic_energy_and_motion": "O 99%; stretches La–O"}, {"frequency_cm-1": 584, "symmetry": "Eg", "allowed_in": "Raman", "gruneisen_parameter": 1.15, "slope_cm-1_per_GPa": 5.1, "kinetic_energy_and_motion": "O 99%; stretches La–O"}, {"frequency_cm-1": 759, "symmetry": "Ag", "allowed_in": "Raman", "gruneisen_parameter": 0.84, "slope_cm-1_per_GPa": 4.8, "kinetic_energy_and_motion": "O 100%; stretches W–O symmetrically"}], "bulk_modulus_GPa": 132, "percent_change_of_axes_for_1_percent_of_volume": {"a": 0.33, "c": 0.35}}, "structure": {"cell": {"a": 10.305, "c": 9.935}, "sites": [["La", "18f", 0.0477, 0.7916, 0.6487], ["W", "3a", 0, 0, 0], ["O", "18f", 0.0372, 0.8095, 0.4045], ["O", "18f", 0.04, 0.8649, 0.8937]], "relaxed_in": "r²SCAN", "starting_structure": "a calculated one from the Alexandria database"}, "ground_state": {"method": "r²SCAN", "program": "dft", "energy_above_hull_meV_per_atom": 0, "magnetic_order": "none"}, "notes_on_the_results": {"notes": ["A separate calculation of its harmonic spectrum, by frozen waves, found no imaginary mode at its own wavevectors."]}, "run_times": {"this_property": ["r²SCAN relaxation in a fixed cell, 5 runs (19 atoms, 162 k-points): from 11 s (1 step) to 27 s (5 steps) on 16 vCPUs (AMD EPYC), summing to 94 s.", "r²SCAN DFPT Γ-point phonons with their ground state, 3 runs (19 atoms, 54 k-points): 35 to 41 s each on 16 vCPUs (AMD EPYC), summing to 1.9 min.", "Together these used 56 vCPU-minutes."]}}